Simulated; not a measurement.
{"property": "core-level binding energies and their shifts (XPS)", "surface": "bare anatase TiO₂(101)", "species": "CF3COOH (trifluoroacetic acid), adsorbed whole. 1 of its O is bonded to 1 Ti of the surface. It donates 1 hydrogen bond.", "structure_from": "r²SCAN+rVV10 in our DFT code relaxed it, after a search with a learned potential. It's the lowest structure found in which the adsorbate stays whole, and its reactions, which may lead lower, weren't searched for. In that functional it lies at -1.33 eV from the clean slab and the free adsorbate.", "series": ["Core levels after adsorption of the carboxylic acids, RCOOH, on bare anatase TiO₂(101), changing the group R", "Core levels after adsorption of CF3COOH on bare oxides, changing the oxide"], "slab": "The slab was cut from the bulk crystal, with 4 corrugated layers, of which the lowest is held. Its back is bare and relaxed. Here its cell has 98 O, 48 Ti, 2 C, 3 F and H in all, on 1.16 nm², which makes 0.86 of the added species per nm².", "definition": "A binding energy is the energy that takes one electron out of that atom's core shell, with the other electrons relaxed and the nuclei held, as in the main line of an X-ray photoelectron spectrum (XPS). It counts from the clean face's vacuum level, with the substrate's own lines held where they are on the clean face, as spectra are aligned in practice. A measured spectrum counts from the sample's Fermi level, and so lies several eV lower, so it's the distances between the lines here, the substrate's included, that compare with one. A shift is this line less the other, so that a positive one is a higher binding energy. Its initial-state part is the change in the depth of the shell's Kohn–Sham level without a hole, and its final-state part is the rest, which is negative where the hole is better screened. Satellites, multiplets and vibrations are left out.", "method": "Plane-wave PAW DFT in VASP 6.6.1, in r²SCAN, HSE06 and PBEsol, all on that one structure, with a cutoff of 450 eV, real-space projectors, Gaussian smearing of 0.05 eV, the Γ point, and the Coulomb kernel cut off across the vacuum. The PAW files are O, Ti_sv, C, F and H. Each energy is the difference of two self-consistent total energies, with and without the hole (ΔSCF). The hole is spherical and has no spin, and the rest of the core is frozen. The runs have no spin. The electron leaves the slab. Our own classical correction turns the thin slab, with a hole in every cell, into a thick solid with one hole. It treats the hole as a charge in a layered dielectric (after Komsa and Pasquarello, Phys. Rev. Lett. 110, 095505, 2013), whose permittivity is the slab's own answer to a field in r²SCAN. With a hole the bands' fillings are held, with few or no empty bands, so VASP's warnings of too few bands and of their order are expected. The energy is minimised until a step gains under 3 meV, or for at most 16 steps (twice, if those still gain over 30), in PBEsol from the ground state's orbitals, and then in each other functional from the last one's. That aims at the state which grows out of the ground state, though where the hole pulls an empty level down, electrons can drift into it. Charges are Bader's, from critic2, and count the hole's own. They're only a rough guide to a shift, since a hole makes its atom's basin swell, and the border between two atoms of one element moves easily. So a species' gain of Bader electrons overstates what the hole draws from the slab, most of all where its atom is bonded to the surface. A bond here is a distance within about 0.4 Å of the sum of two covalent radii.", "scale": "The calculation gives only differences, so each functional is made to match one measured line of each element, which no shift depends on: O 1s at 539.9 eV in H2O gas (as given by Ozaki et al., 2016); F 1s at 694.31 eV in HF gas (as given by Beach, 1985); C 1s at 290.84 eV in CH4 gas (as given by Wang and Chong, 2025); Ti 2p3/2 at 453.8 eV from the Fermi level in titanium (as given by the X-Ray Data Booklet), with HSE06 made to match r²SCAN on TiCl4 gas instead. ", "known_errors": "Our lab check was on OH, water and small molecules on oxides, half of them on TiO₂. r²SCAN missed 14 measured shifts between two lines of one element in one sample by 0.30 eV on average, or 11% of their mean size (HSE06 by 0.31 eV and PBEsol by 0.29 eV), and by 1.1 at most, and had the right sign in 14 of the 14 of 0.2 eV or more. It missed 4 distances between lines of unlike elements by 0.34 eV on average, or 0.16% (HSE06 by 0.26 eV and PBEsol by 0.53 eV), and by 0.5 at most. That met our own marks. It had no case like this one, with such a species on this sort of substrate, so these values' errors may be larger. A transition metal's own line in a compound is less sure: r²SCAN missed 6 measured shifts of Ti, Cr, Fe and Co between gases by 0.45 eV on average, or 18% (HSE06 by 0.30 eV). The scale of Ti is set in a metallic crystal, and carries over to other materials less well. On such scales r²SCAN's binding energies of gases were off from measurements by -0.1 to +0.1 eV for Sn, -1.2 to -0.3 eV for Ti, -1.1 to -0.3 eV for Cr, +0.3 to +0.4 eV for Fe and +0.2 to +0.9 eV for Co (at most 0.3%), and no other element was tested. A distance between such a line and another element's has that error too, and shifts between like compounds should be surer. On the molecules by which we chose the PAW files, r²SCAN's shifts differed on average from those of all-electron PySCF, whose whole core relaxes, by 0.03 eV for O (2%; 8 molecules; 0.05 eV in the final-state part alone), 0.03 eV for F (3%; 8 molecules; 0.01 eV in the final-state part alone), 0.05 eV for C (1%; 10 molecules; 0.03 eV in the final-state part alone) and 0.09 eV for Ti (3%; 3 molecules; 0.10 eV in the final-state part alone). In tests on a few insulators and semiconductors, a line moved by 0.03 eV on average and 0.16 at most with the holes twice as far apart, at the same coverage (21 holes, in PBEsol); by 0.03 eV on average and 0.10 at most with a thicker slab (9 holes, in PBEsol); by 0.01 eV on average and 0.08 at most with a finer k-mesh (15 holes, in PBEsol); by 0.03 eV on average and 0.13 at most with a cutoff of 600 eV and exact projectors (9 holes, in r²SCAN). Between our thin slabs of one compound, the distance of the substrate's own lines from each other varies by up to about 0.4 eV (0.7 in SrTiO₃). No shift of a surface species from a free molecule was checked against measurements, and such a one also has the error of the face's vacuum level. The lines are for this coverage, and include the field of the species in the other cells. In three PBEsol tests outside metals, a quarter of the coverage moved a line by 0.14 to 0.37 eV, or 14 to 27% of the species' change to the vacuum level. A line also depends on its structure: bonds 0.02 Å shorter moved one molecule's Hf 4f by 0.22 eV.", "substrate": {"about": "Its own lines are of a hole on one atom near the clean slab's middle, which is only 6 Å under its outermost atoms, moved by their initial-state shifts to the mean of that element's atoms there.", "binding_energy_eV": {"Ti 2p3/2": {"r²SCAN": 463.4, "HSE06": 463.7, "PBEsol": 462.98}, "O 1s": {"r²SCAN": 535.58, "HSE06": 535.64, "PBEsol": 535.67}}, "electronic_permittivity_in_the_slab's_middle_in_r²SCAN": 5.3, "change_of_the_vacuum_level_from_the_clean_face's_in_r²SCAN_eV": 0.09}, "lines": [{"line": "O 1s", "atom": "O1", "which_is": "O in CF3COOH, bonded to C, and to Ti of the surface", "atoms_like_it_with_itself": 1, "bond_lengths_ang": {"C": [1.23], "surface Ti": [2.14]}, "height_over_the_clean_face's_outermost_heavy_atom_ang": 1.2, "binding_energy_eV": {"r²SCAN": 538.26, "HSE06": 538.31, "PBEsol": 538.2}, "shifts": [{"from": "the substrate's own line", "eV": {"r²SCAN": 2.67, "HSE06": 2.67, "PBEsol": 2.53}, "initial-state_part_in_r²SCAN_eV": 0.86, "final-state_part_in_r²SCAN_eV": 1.81}, {"from": "free CF3COOH's O bonded to C", "eV": {"r²SCAN": -1.21, "HSE06": -1.18, "PBEsol": -1.28}, "initial-state_part_in_r²SCAN_eV": 0.57, "final-state_part_in_r²SCAN_eV": -1.78}], "in_r²SCAN": {"bader_charge_without_and_with_the_hole_e": [-1.23, -0.71], "species'_gain_of_bader_electrons_with_the_hole": 0.17, "correction_for_the_hole's_images_already_included_eV": 3.49}}, {"line": "F 1s", "atom": "F2", "which_is": "F in CF3COOH, bonded to C", "atoms_like_it_with_itself": 3, "bond_lengths_ang": {"C": [1.33]}, "height_over_the_clean_face's_outermost_heavy_atom_ang": 3.2, "binding_energy_eV": {"r²SCAN": 693.68, "HSE06": 693.77, "PBEsol": 693.58}, "shifts": [{"from": "free CF3COOH's F bonded to C", "eV": {"r²SCAN": -0.89, "HSE06": -0.85, "PBEsol": -0.95}, "initial-state_part_in_r²SCAN_eV": 0.11, "final-state_part_in_r²SCAN_eV": -1.0}], "in_r²SCAN": {"bader_charge_without_and_with_the_hole_e": [-0.66, 0.08], "species'_gain_of_bader_electrons_with_the_hole": 0.09, "correction_for_the_hole's_images_already_included_eV": 3.84}}, {"line": "C 1s", "atom": "C3", "which_is": "C in CF3COOH, bonded to 2 O and C", "atoms_like_it_with_itself": 1, "bond_lengths_ang": {"O": [1.23, 1.28], "C": [1.55]}, "height_over_the_clean_face's_outermost_heavy_atom_ang": 1.9, "doubt": "Its energy was slow to settle, probably as electrons drifted into a level that the hole pulls down. So every functional's value may include some or all of that transfer, and a measured line may be split, or lie higher. ", "binding_energy_eV": {"r²SCAN": 295.08, "HSE06": 295.5, "PBEsol": 294.82}, "shifts": [{"from": "free CF3COOH's C bonded to 2 O and C", "eV": {"r²SCAN": -1.32, "HSE06": -1.15, "PBEsol": -1.42}, "initial-state_part_in_r²SCAN_eV": 0.61, "final-state_part_in_r²SCAN_eV": -1.93}], "in_r²SCAN": {"bader_charge_without_and_with_the_hole_e": [1.77, 0.62], "species'_gain_of_bader_electrons_with_the_hole": 0.28, "correction_for_the_hole's_images_already_included_eV": 3.49}}, {"line": "O 1s", "atom": "O4", "which_is": "O in CF3COOH, bonded to H and C", "atoms_like_it_with_itself": 1, "bond_lengths_ang": {"H": [1.05], "C": [1.28]}, "hydrogen_bonds": ["donated to O, 1.45 Å from the H"], "height_over_the_clean_face's_outermost_heavy_atom_ang": 1.9, "binding_energy_eV": {"r²SCAN": 539.09, "HSE06": 539.15, "PBEsol": 539.0}, "shifts": [{"from": "the substrate's own line", "eV": {"r²SCAN": 3.51, "HSE06": 3.5, "PBEsol": 3.33}, "initial-state_part_in_r²SCAN_eV": 1.57, "final-state_part_in_r²SCAN_eV": 1.94}, {"from": "free CF3COOH's O bonded to H and C", "eV": {"r²SCAN": -2.28, "HSE06": -2.23, "PBEsol": -2.32}, "initial-state_part_in_r²SCAN_eV": -0.28, "final-state_part_in_r²SCAN_eV": -2.0}], "in_r²SCAN": {"bader_charge_without_and_with_the_hole_e": [-1.21, -0.7], "species'_gain_of_bader_electrons_with_the_hole": 0.19, "correction_for_the_hole's_images_already_included_eV": 3.52}}, {"line": "C 1s", "atom": "C5", "which_is": "C in CF3COOH, bonded to 3 F and C", "atoms_like_it_with_itself": 1, "bond_lengths_ang": {"F": [1.33, 1.34, 1.34], "C": [1.55]}, "height_over_the_clean_face's_outermost_heavy_atom_ang": 2.8, "binding_energy_eV": {"r²SCAN": 298.06, "HSE06": 298.37, "PBEsol": 297.78}, "shifts": [{"from": "free CF3COOH's C bonded to 3 F and C", "eV": {"r²SCAN": -1.07, "HSE06": -1.01, "PBEsol": -1.14}, "initial-state_part_in_r²SCAN_eV": 0.14, "final-state_part_in_r²SCAN_eV": -1.21}], "in_r²SCAN": {"bader_charge_without_and_with_the_hole_e": [1.92, 0.95], "species'_gain_of_bader_electrons_with_the_hole": 0.12, "correction_for_the_hole's_images_already_included_eV": 3.77}}, {"line": "Ti 2p3/2", "atom": "Ti6", "which_is": "surface Ti bonded to 5 O, and to O of the species", "atoms_like_it_with_itself": 1, "bond_lengths_ang": {"O": [1.82, 1.86, 1.97, 1.98, 2.08], "species O": [2.14]}, "height_over_the_clean_face's_outermost_heavy_atom_ang": -0.7, "binding_energy_eV": {"r²SCAN": 463.51, "HSE06": 463.8, "PBEsol": 463.09}, "shifts": [{"from": "the substrate's own line", "eV": {"r²SCAN": 0.12, "HSE06": 0.1, "PBEsol": 0.1}, "initial-state_part_in_r²SCAN_eV": -0.09, "final-state_part_in_r²SCAN_eV": 0.21}], "in_r²SCAN": {"bader_charge_without_and_with_the_hole_e": [2.32, 2.12], "correction_for_the_hole's_images_already_included_eV": 3.08}}], "agreement_of_the_functionals": {"shifts_whose_sign_they_agree_on": 8, "shifts_whose_sign_they_disagree_on": 0, "their_mean_span": "0.13 eV, or 8% of the shifts' mean size"}, "clean_face's_top_atoms'_binding_energies_in_r²SCAN_eV": ["O bonded to 2 Ti, 0.0 Å deep: 535.58", "Ti bonded to 5 O, 0.9 Å deep: 463.26", "O bonded to 3 Ti, 0.6 Å deep: 535.92", "Ti bonded to 6 O, 1.4 Å deep: 463.46", "O bonded to 3 Ti, 1.4 Å deep: 535.66", "O bonded to 3 Ti, 2.4 Å deep: 536.18"], "structure": {"about": "In Å, with z along the outward normal. The atoms with lines are numbered, and the rest of the species and the slab's nearest atoms follow.", "cell_ang": [[11.325, 0.0, 0.0], [0.0, 10.247, 0.0], [0.0, 0.0, 27.0]], "atoms": ["O1 0.00 0.00 0.00", "F2 -1.85 -2.16 2.01", "C3 -0.24 -1.00 0.67", "O4 0.43 -2.09 0.72", "C5 -1.45 -0.95 1.63", "Ti6 0.09 0.99 -1.90", "F -1.11 -0.25 2.72", "F -2.47 -0.32 1.04", "H 1.12 -2.18 -0.06", "O 1.94 -2.50 -1.21", "O 0.10 2.63 -1.14", "O 0.10 1.94 -3.49", "O -1.82 0.51 -1.94", "O 2.01 0.49 -1.91", "O 0.10 -0.95 -2.67", "Ti 0.09 3.75 -2.59", "O -1.78 -2.49 -1.23", "Ti 1.97 -1.30 -2.70", "Ti 1.98 -4.13 -2.10", "Ti -1.80 -1.33 -2.68", "O 0.10 -4.61 -1.86"]}, "run_times": ["the ground state of a slab in VASP, in PBEsol and then r²SCAN and then HSE06, with its answer to a field (152 atoms): 3,379 s on 16 vCPUs (AMD EPYC).", "a core hole of a slab in VASP, in PBEsol and then r²SCAN and then HSE06, 6 runs (152 atoms): 2,002 to 3,445 s each on 16 vCPUs (AMD EPYC, Intel Xeon)."]}